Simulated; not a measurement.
{"fragment": "Al(CH3CH(CH2)CH3)Cp", "formula": "AlC9H14", "abbreviations": {"CH3CH(CH2)CH3": "isobutyl, C4H9", "Cp": "cyclopentadienyl, C5H5"}, "face": "IrAl(110)", "about": "Part of a network of reactions for the thermal atomic layer deposition of IrAl on itself. The slab was cut from the crystal at rev-vdW-DF2's lattice (a = 3.006 Å), and is 6.5 Å thick, with its lowest 50% of atoms held and Al and Ir outermost. In rev-vdW-DF2 it had the lowest surface energy, by only 1 to 3%, of 8 endings of 5 low-index faces that aren't polar, each in its smallest cell, at chemical potentials midway between those of the film's equilibria with its two neighbouring solids. In rev-vdW-DF2's tests of this slab with Cl, CO and an adatom, a finer k-mesh than the energies' moved an energy of adsorption by up to 0.04 eV (2.2%), a wider cell (where the site was the same) by 0.02 eV (1.0%), and more held layers by 0.08 eV (4.1%), where the percentages are of those energies' mean size.", "method": "Plane-wave PAW DFT. rev-vdW-DF2 made the structures and vibrations, from starts that learned potentials proposed, and r²SCAN+rVV10, optB88-vdW and RPBE are single points on those structures. optB88-vdW is close kin to rev-vdW-DF2, so their agreement shows little, and RPBE has no dispersion, so it binds large fragments too weakly. A star marks what is adsorbed. Each fragment is alone in its cell on a clean face, where a film that grows is crowded and rough. Energies are electronic, with no zero-point energy unless they say so. The slab is Al56Ir56, with its lowest 56 atoms held, in a cell of 1.79 nm² by 25 Å, with a dipole correction. Its k-mesh is 2×2 shifted for structures and 2×2 shifted for energies, which are extrapolated from a Gaussian smearing of 0.2 eV. Each energy had a search for lower electronic states. rev-vdW-DF2's also tested for a magnet, and the other methods have spin only where it found one. Free molecules and solids were relaxed in rev-vdW-DF2 too, in cells and meshes of their own, and each method has one cutoff for them and the slab. Atoms count as bonded within 1.22 times the sum of their covalent radii plus 0.1 Å, and hollows of different stacking aren't told apart. Wavenumbers are with the slab held still, so by the reduced mass the stretch of a bond to one of its atoms is too low, by up to about half where that atom is much the lighter.", "search": "The learned potential PET-MAD relaxed 112 starts, which were made by docking it at random sites. It then tried 96 changes to the lowest. Another learned potential relaxed 144 more starts. DFT relaxed 3 of the proposed structures.", "known_errors": ["Against 9 binding energies of H, O and small molecules on Ru, Rh and Ir, derived from measurements, the mean absolute error was 0.33 eV (29% of the mean size) in rev-vdW-DF2, 0.49 (43%) in r²SCAN+rVV10, 0.33 (29%) in optB88-vdW and 0.29 (25%) in RPBE. In rev-vdW-DF2, all of them were too strong. RPBE's error is mostly that of NH₃ and two alkanes, which it binds too weakly or not at all. In rev-vdW-DF2, 7 differences between them of over 0.2 eV (0.61 on average) were 25% off, and 100% had the right sign. So rev-vdW-DF2 missed our pass mark (0.2 eV and 25%, with differences under 50% off and 85% right in sign). Trends between faces are barely tested. No measured case had a halogen, a precursor or a large ligand, or was on Mo or a compound.", "In all 26 whole reactions that were checked against tabulated enthalpies (of metal halides, carbonyls and RuO₄), all four methods put the way from the gaseous precursor to the film too far uphill, by a mean 1.6 to 1.9 eV a molecule (47% to 57% of the mean size). Their spread doesn't show this error, and how it's shared among the steps is unknown.", "A random 75 early fragments were searched again, about three times as hard and from another seed. In rev-vdW-DF2 that found a state over 0.1 eV lower (3% of a mean formation energy) in 6 of them, by at most 0.8 eV. The larger ones among them had had about 50 to 65 starts on PET-MAD, where later ones have 112."], "first_starts_that_became_something_else_on_PET-MAD": {"Al(Cp)* + CH3CH(CH2)CH3*": 1}, "formation_energy_eV": {"reaction": "Al(solid) + 9 CH4(g) → Al(CH3CH(CH2)CH3)(Cp)* + 11 H2(g)", "rev-vdW-DF2": 5.12, "r²SCAN+rVV10": 5.69, "optB88-vdW": 5.19, "RPBE": 8.02, "range": "2.90 eV, 48% of their mean size (0.57 eV without RPBE)", "signs": "agree"}, "in_rev-vdW-DF2": {"bonded": "Al to 2 Al and 2 Ir; C to 1 Ir (×4); C to 1 Al", "bonds_to_the_slab_Å": {"Al1–Ir(s)": [2.54, 2.54], "Al1–Al(s)": [2.57, 3.11], "C15–Ir(s)": [2.22], "C17–Ir(s)": [2.22], "C19–Ir(s)": [2.22], "C21–Al(s)": [2.26], "C23–Ir(s)": [2.22]}, "own_bonds_Å": {"Al1–C2": 1.98, "C2–C5": 1.54, "C5–C7": 1.53, "C5–C11": 1.53, "C15–C17": 1.5, "C17–C19": 1.45, "Al1–C21": 2.23, "C19–C21": 1.52, "C15–C23": 1.45, "C21–C23": 1.52}, "bader_charge_e": 0.32, "bader_charges_e": {"Al1": 2.07, "C2": -0.67, "C5": 0.09, "C7": 0.02, "C11": 0.03, "C15": -0.15, "C17": -0.15, "C19": -0.13, "C21": -0.69, "C23": -0.13}, "work_function_eV": {"clean": 5.18, "with_it": 4.65}, "d_band_centre_of_the_bonded_atoms_when_clean_eV": -1.7, "largest_move_of_a_slab_atom_Å": 0.15, "wavenumbers_cm-1": "30 46 65 100 118 163 165 186 207 234 241 242 268 306 361 380 385 395 422 543 585 638 663 738 748 798 854 858 860 898 913 920 927 937 955 962 981 997 1030 1035 1043 1140 1151 1154 1182 1215 1254 1297 1299 1304 1325 1344 1363 1387 1429 1439 1448 1453 2865 2872 2892 2911 2926 2936 2966 2987 2994 3000 3054 3058 3065 3073", "poses_and_their_eV_above_it_on_the_structures_mesh": [["Al to 2 Al and 2 Ir; C to 1 Ir (×4); C to 1 Al", 0.0], ["Al to 2 Al and 2 Ir; C to 1 Ir (×4); C to 1 Al", 0.04]], "structure_Å": "Al1 0.00 0.00 1.81; C2 -0.44 0.85 3.54; H3 -0.42 0.10 4.36; H4 -1.49 1.19 3.47; C5 0.48 2.03 3.90; H6 0.46 2.75 3.06; C7 1.92 1.58 4.10; H8 1.99 0.82 4.90; H9 2.33 1.14 3.17; H10 2.58 2.42 4.38; C11 -0.04 2.78 5.14; H12 -0.04 2.11 6.02; H13 -1.07 3.13 4.99; H14 0.60 3.65 5.38; C15 3.21 -3.25 1.93; H16 4.12 -3.59 2.42; C17 1.98 -4.12 1.93; H18 2.00 -5.09 2.42; C19 0.82 -3.24 1.96; H20 -0.10 -3.57 2.44; C21 1.27 -1.80 2.16; H22 1.06 -1.51 3.21; C23 2.77 -1.87 1.96; H24 3.40 -1.11 2.44; Al(s) -1.45 2.03 -0.06; Al(s) 1.01 -1.44 -0.06; Ir(s) -1.46 -0.58 -0.19; Ir(s) 1.03 1.18 -0.20; Ir(s) 3.46 -2.36 -0.09; Ir(s) 1.06 -4.05 -0.09"}, "notes_on_the_results": {"doubts": ["It has a ring that lies on the slab, and holds its Al by only one carbon, so it's well on the way to splitting."]}, "run_times": ["a search for a fragment's poses with the learned potential PET-MAD (136 atoms): 994 s on 16 vCPUs (AMD EPYC).", "relaxations with a learned potential, and not DFT (136 atoms): 33 s on one shared H100.", "rev-vdW-DF2 relaxation of a slab, 4 runs (112 to 136 atoms): 81 to 524 s each on 16 vCPUs (AMD EPYC).", "rev-vdW-DF2 single point on a slab, with a search for lower electronic states, 3 runs (112 to 136 atoms): 57 to 543 s each on 16 vCPUs (AMD EPYC).", "r²SCAN+rVV10 single point on a slab, with a search for lower electronic states, 2 runs (112 to 136 atoms): 245 to 852 s each on 16 vCPUs (AMD EPYC, Intel Xeon).", "optB88-vdW single point on a slab, with a search for lower electronic states, 2 runs (112 to 136 atoms): 67 to 75 s each on 16 vCPUs (AMD EPYC, Intel Xeon).", "RPBE single point on a slab, with a search for lower electronic states, 2 runs (112 to 136 atoms): 42 to 50 s each on 16 vCPUs (AMD EPYC).", "rev-vdW-DF2 force constants of an adsorbate by finite differences in the DFT code, 4 runs (136 atoms): 1,060 to 4,545 s each on 16 vCPUs (AMD EPYC, Intel Xeon)."]}